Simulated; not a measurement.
{"formula": "Gd3CuAl3Ge2", "space_group": "P-62m", "property": "electric field gradients and quadrupole couplings", "method": {"name": "r²SCAN", "program": "dft", "known_error": "In our tests on 74 crystals, none a known magnet or with a U, 83 quadrupole couplings lay typically 10% from the measured ones, but small ones can be far off, and in four salts with nearly degenerate d orbitals Fe's Mössbauer splittings were mostly 1.6 to 3 times too large."}, "notes": ["The gradients are for atoms at rest. Vzz is the tensor's principal value of largest size. A coupling is the size of eQVzz/h, for the isotope's tabulated quadrupole moment Q (Stone, IAEA, INDC(NDS)-0833, 2021).", "Spin–orbit coupling is left out, which can move the gradients at and beside Gd. In our tests it moved some heavy elements' by next to nothing, and Bi's in Bi₂Se₃ by over half.", "The gradient at Gd is less sure than the known error says: in our tests on three metals, Gd's was 0.4 to 1.6 times the measured one.", "The remaining notes are on the crystal's structure and ground state.", "r²SCAN can choose the wrong magnetic order in a metal."], "caution": "Some of these results are doubtful; see the notes after them.", "values": {"sites": {"Gd": {"Vzz_1e21_V_per_m2": 5.42, "asymmetry": 0.23, "isotope": "155Gd", "quadrupole_coupling_size_MHz": 166, "highest_NQR_line_MHz": 83.9}, "Cu": {"Vzz_1e21_V_per_m2": -1.29, "asymmetry": 0.1, "Vzz_axis": "along c", "isotope": "63Cu", "quadrupole_coupling_size_MHz": 6.87, "highest_NQR_line_MHz": 3.44}, "Al": {"Vzz_1e21_V_per_m2": 1.08, "asymmetry": 0.85, "isotope": "27Al", "quadrupole_coupling_size_MHz": 3.83, "highest_NQR_line_MHz": 1.04}, "Ge": {"Vzz_1e21_V_per_m2": -11.2, "asymmetry": 0.01, "isotope": "73Ge", "quadrupole_coupling_size_MHz": 52.9, "highest_NQR_line_MHz": 8.81}}}, "structure": {"cell": {"a": 7.044, "c": 4.197}, "sites": [["Gd", "3f", 0.4031, 0, 0], ["Cu", "1a", 0, 0, 0], ["Al", "3g", 0.771, 0, 0.5], ["Ge", "2d", "1/3", "2/3", 0.5]], "relaxed_in": "r²SCAN", "starting_structure": "a calculated one from the Open Quantum Materials Database"}, "ground_state": {"method": "r²SCAN", "program": "dft", "energy_above_hull_meV_per_atom": 0, "magnetic_order": "antiferromagnetic"}, "notes_on_the_results": {"notes": ["By Löwdin's projections, Cu's d orbitals hold 9.67 electrons, and dxy + dx²−y² − (dxz + dyz)/2 − dz² is +0.02, with z along the axis of Vzz. These counts move charge from anions to cations, so they compare only between sites with like neighbours, and to about 0.03 electron. A positive imbalance makes Vzz more positive, but uneven p orbitals, which aren't counted, often outweigh it.", "At Gd, Al and Ge, a coarser mesh of k-points may change the gradient by up to a quarter, or by 0.04 × 10²¹ V/m² where it is small.", "The gradients are those of the magnetic state, whose order, uneven filling of the orbitals or slight distortion can give a site a gradient or an asymmetry that the structure's symmetry forbids. Where it makes a site's atoms differ, the largest is given. Vzz runs from +4.81 to +5.42 at Gd, from +1.00 to +1.08 at Al and from −11.2 to −10.6 at Ge. An NQR line leaves out the hyperfine field of that order, which would split it.", "Where the asymmetry is near 1, Vzz's sign and axis say little.", "The remaining notes are on the crystal's structure and ground state.", "In its magnetic order, a distortion strains the crystal by up to 0.3% and shifts atoms by up to 0.01 Å, which is averaged out in the structure that is given."]}, "run_times": {"this_property": ["r²SCAN single point with electric field gradients, 2 runs (18 atoms, spin-polarised): 2.1 min (240 k-points) and 2.4 min (528 k-points) on 16 vCPUs.", "r²SCAN single point (18 atoms, 288 k-points, spin-polarised): 3.9 min on 16 vCPUs (Intel Xeon).", "Together these used 2.3 vCPU-hours."]}}